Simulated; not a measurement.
{"material": "amorphous Ge₅₀Sn₁₅Sb₅Te₃₀", "nominal_atomic_percent": {"Ge": 50.0, "Sb": 5.0, "Sn": 15.0, "Te": 30.0}, "how_its_cells_were_made": "A learned potential (a NEP) cooled 6 melts of about 100 atoms (starting temperature 1200 K) at 0.7 K/ps, under 0.3 GPa, and another, PET-MAD, annealed them. VASP, in r²SCAN+rVV10 without spin, then relaxed each glass's atoms and volume at 0 K. The melts were cooled under a load, which was chosen to bring six trial glasses near their measured densities. So fast a quench leaves more disorder than a real glass has, and the composition may really crystallise or unmix.", "cell": "Number 6 of 6. One cell's values scatter about the glass's.", "atoms_in_the_cell": {"Ge": 50, "Sb": 6, "Sn": 15, "Te": 30}, "structure": {"method": "A learned potential's quench, last relaxed in r²SCAN+rVV10 by our DFT code.", "cubic_cell_side_angstrom": 14.226, "positions_angstrom": {"Ge": [[3.63, 7.57, 0.13], [8.76, 3.02, 5.02], [5.99, 7.03, 0.62], [10.25, 8.31, 11.35], [12.51, 10.66, 13.46], [6.43, 9.5, 0.93], [0.02, 14.16, 11.38], [3.47, 4.53, 2.97], [12.85, 0.85, 0.72], [2.31, 11.07, 13.16], [6.9, 6.05, 12.71], [11.53, 12.05, 10.05], [2.11, 0.54, 12.56], [6.5, 5.18, 6.38], [4.31, 13.02, 1.68], [2.87, 9.73, 0.85], [13.88, 2.99, 0.11], [11.46, 8.46, 13.51], [0.95, 9.66, 2.27], [8.46, 9.66, 8.8], [6.93, 3.18, 1.91], [8.24, 12.27, 12.77], [0.53, 10.97, 4.34], [1.85, 3.04, 13.07], [3.89, 9.94, 4.62], [1.19, 13.35, 3.88], [12.3, 10.57, 3.71], [0.16, 13.31, 1.63], [8.56, 4.07, 7.19], [5.81, 5.31, 2.43], [9.98, 7.67, 1.13], [6.58, 10.39, 12.79], [2.02, 10.68, 6.25], [4.62, 10.66, 2.26], [11.32, 2.26, 2.26], [10.97, 9.75, 9.43], [0.56, 7.91, 11.06], [12.09, 0.13, 12.7], [2.22, 13.18, 0.2], [0.28, 10.31, 11.97], [11.09, 2.1, 11.59], [1.01, 7.37, 3.2], [9.29, 3.74, 1.61], [14.2, 0.67, 5.43], [3.51, 0.16, 3.67], [14.08, 1.7, 9.61], [4.39, 11.35, 11.83], [6.9, 6.53, 4.27], [13.3, 11.07, 1.49], [10.87, 12.21, 12.44]], "Sb": [[14.22, 11.95, 9.92], [7.54, 8.37, 11.27], [5.76, 2.16, 14.01], [6.84, 1.47, 3.96], [9.42, 5.2, 13.64], [12.9, 7.83, 8.86]], "Sn": [[11.08, 5.54, 7.46], [3.14, 5.12, 8.12], [6.59, 13.68, 0.35], [10.2, 13.61, 8.24], [11.03, 12.97, 4.26], [2.77, 12.51, 8.18], [13.74, 7.39, 5.56], [4.93, 1.22, 7.95], [12.42, 4.31, 12.45], [1.06, 3.1, 4.39], [11.35, 9.83, 6.47], [4.2, 4.67, 12.8], [8.13, 9.12, 4.41], [7.09, 4.31, 10.18], [6.47, 11.63, 8.0]], "Te": [[3.39, 7.34, 4.44], [11.56, 8.0, 3.3], [5.82, 9.33, 6.23], [8.94, 10.12, 1.37], [10.48, 5.83, 10.37], [3.42, 7.4, 11.77], [9.08, 7.79, 6.97], [4.79, 13.3, 5.9], [11.09, 1.87, 4.92], [4.38, 13.99, 11.36], [5.76, 6.54, 8.5], [1.96, 5.81, 1.15], [0.51, 4.08, 10.62], [8.7, 2.49, 12.51], [14.12, 4.69, 6.45], [9.05, 11.76, 5.97], [1.54, 1.34, 7.6], [3.4, 2.19, 1.52], [4.26, 3.29, 10.27], [1.34, 8.5, 7.71], [13.55, 6.93, 13.32], [7.8, 13.26, 10.4], [12.76, 12.92, 6.67], [4.5, 3.43, 6.0], [9.39, 5.3, 3.76], [13.27, 4.18, 2.4], [4.27, 10.22, 9.45], [8.54, 14.04, 2.39], [11.52, 2.11, 8.98], [7.8, 1.85, 8.35]]}}, "density": {"method": "The volume that VASP's r²SCAN+rVV10 gave after the learned potential's quench.", "known_error": "It was about 4% under the measured density in 32 chalcogenide glasses and films.", "g_per_cm3": 5.75}, "thermal_conductivity": {"method": "Calculated by the harmonic theory of Allen and Feldman, in r²SCAN+rVV10 without spin, by our plane-wave PAW DFT code. That relaxed the cell's atoms again at its volume, to 0.003 eV/Å, and found its force constants by perturbation theory, at 300 eV and Γ. They were interpolated to 4×4×4 wavevectors. The long-ranged forces of the Born charges are left out in this cell, where the filled and empty levels at that k-point, which may be a defect's, lie within 0.5 eV, and the levels there are smeared by 0.05 eV. A mode's diffusivity sums its couplings to the others by the heat flux, and we gave that sum's delta function a Gaussian's standard deviation of 0.35 meV, which is four spacings of the lower half of the modes. The modes have Bose–Einstein statistics, and the structure is frozen at every temperature. Anharmonicity, the long free paths of sound waves, any electrons' heat and a film's interfaces are left out.", "known_error": "It usually reads low, and it failed its check on changes. For about 35 chalcogenide glasses and films at room temperature, it gave a median of about 0.75 of the measured value, and 0.6 to 1.15 for eight in ten. Most bulk selenides read about 0.7, as did Ge₂Sb₂Te₅, the best-measured film, while one laboratory's films and two Te-rich glasses mostly read high. It followed the changes among bulk Ge–Ga–Se glasses, but among like tellurides it did worse than assuming none. Other temperatures are unchecked, and many such glasses soften or crystallise below 600 K.", "at_300_k_w_per_m_k": 0.198, "along_x_y_and_z_at_300_k_w_per_m_k": [0.21, 0.196, 0.189], "by_temperature_w_per_m_k": {"100 K": 0.181, "150 K": 0.191, "200 K": 0.195, "250 K": 0.197, "300 K": 0.198, "400 K": 0.2, "500 K": 0.2, "600 K": 0.2}}, "run_times": ["r²SCAN+rVV10 relaxation, perturbation theory and Allen–Feldman sums in our DFT code (101 atoms): 994 s on 16 vCPUs (AMD EPYC)."]}